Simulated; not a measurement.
{"formula": "Ba2CaCuCr2F14", "space_group": "C2/c", "property": "refractive index and optical absorption", "method": {"name": "r²SCAN+U by independent particles, moved to HSE06's gap, without excitons, local fields, phonons or spin–orbit coupling", "program": "dft", "known_error": "We have no test on magnets, and in our tests on 54 other crystals with direct gaps over 1.2 eV, it missed the refractive index measured below the gap by 3% on average."}, "notes": ["The onsets share the error of HSE06's gap. In our tests on 44 magnetic insulators of 3d metals, HSE06 missed the measured gap, mostly an edge of absorption, by 0.7 eV on average, and was usually too wide.", "Coordinates of k are in the reciprocal axes of the conventional cell.", "The remaining notes are on the crystal's structure and ground state.", "r²SCAN+U can choose the wrong magnetic order, or give one to a crystal that really has none."], "caution": "Some of these results are doubtful; see the notes after them.", "structure": {"cell": {"a": 13.793, "b": 5.328, "c": 14.72, "beta": 91.5}, "sites": [["Ba", "8f", 0.1898, 0.4345, 0.1207], ["Ca", "4e", 0, 0.9203, 0.25], ["Cu", "4a", 0, 0, 0], ["Cr", "8f", 0.121, 0.4784, 0.3757], ["F", "8f", 0.0088, 0.4303, 0.6555], ["F", "8f", 0.0541, 0.0619, 0.1155], ["F", "8f", 0.0855, 0.2912, 0.4815], ["F", "8f", 0.1224, 0.2016, 0.2932], ["F", "8f", 0.134, 0.2335, 0.9535], ["F", "8f", 0.1596, 0.3054, 0.778], ["F", "8f", 0.2475, 0.0842, 0.5938]], "relaxed_in": "r²SCAN+U (U = 1 eV on Cr)", "starting_structure": "a measured one from the Crystallography Open Database"}, "values": {"refractive_index_at_long_wavelengths": 1.52, "electronic_permittivity": 2.33, "refractive_index_at_589_nm": 1.53, "birefringence_at_long_wavelengths": 0.008, "birefringence_at_589_nm": 0.008, "abbe_number": 79, "onset_of_direct_absorption_at_1_per_μm_eV": 4.86, "onset_above_band_gap_eV": 0.37, "onset_of_direct_absorption_at_10_per_μm_eV": 5.05, "direct_absorption_at_589_nm_per_μm": 0, "efficiency_of_an_ideal_solar_cell_0.5_μm_thick_by_direct_absorption_percent": 0.0}, "ground_state": {"method": "r²SCAN+U", "program": "dft", "energy_above_hull_meV_per_atom": 0, "magnetic_order": "ferrimagnetic", "kind_of_order_is_decided_in_this_method": false}, "notes_on_the_results": {"notes": ["Every transition is moved up by 2.82 eV, which makes the least direct gap 4.49 eV, as in HSE06. That is also its band gap.", "The transition across r²SCAN+U's least direct gap, at the zone-boundary point k = (1, 0, 0), is forbidden or nearly so: its Kane energy 2|p|²/m is under 0.01 eV. No transition at that point up to 3.0 eV higher has a mean Kane energy of 1 eV.", "Direct absorption that is under 1 per μm, but can still matter in a thick piece, begins at the least direct gap of 4.49 eV.", "Some polarisation reaches 1 per μm at 4.84 eV, and at 4.99 eV all of them do, a spread of 0.15 eV. The first polarisation lies at 31° from a and the last at 42° from a, 73° apart.", "Up to 11 eV, the mean ε₂, smoothed, has peaks of 0.43 at 5.1 eV, 0.46 at 8.6 eV, 0.40 at 9.1 eV and 1.6 at 10.4 eV.", "The shift exceeds the gap that it corrects, so the strength of the absorption near the edge is uncertain. Where that absorption is strong, the index is uncertain too, even at long wavelengths. In a magnet one shift for all transitions is crude, and those within an ion's own shell, which colour many such crystals, are missing.", "The remaining notes are on the crystal's structure and ground state.", "The magnetic order is undecided, since the lowest states are too close to rank with confidence.", "The crystal has moments on Cu, which has no U, and in our tests on such compounds the gap in r²SCAN+U was typically a third of HSE06's."]}, "run_times": {"this_property": ["HSE06 single point with band energies (40 atoms, 15 k-points, bands at 6 k-points, spin-polarised): 1.9 min on 32 vCPUs (AMD EPYC).", "r²SCAN+U single point with independent-particle optics, 2 runs (40 atoms, 80 k-points, spin-polarised): 2.4 min (1 k-point for the optics, 106 empty bands) and 40 min (167 empty bands) on 16 vCPUs (AMD EPYC).", "Together these used 12 vCPU-hours."]}}